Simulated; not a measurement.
{"material": "amorphous B₅₂C₄₈ at 2.981 g/cm³", "nominal_atomic_percent": {"B": 52.0, "C": 48.0}, "how_its_cells_were_made": "Learned potentials (NEPs) cooled 6 melts of about 100 atoms (starting temperature 3700 to 4400 K) at 8.1 to 150 K/ps, at the stated density. Of several coolings of each, the amorphous one of lowest energy was annealed by the learned potential PET-MAD. The amorphous ones were 6 from NEP89. VASP, in r²SCAN+rVV10 without spin, then relaxed each glass's atoms at 0 K. Springs hindered gas molecules from forming while it was hot. The density is an input. So fast a quench leaves far more dangling bonds than a real film has, and the composition may really crystallise or unmix.", "cells": 6, "density": {"method": "It's an input.", "g_per_cm3": 2.98}, "pressure": {"method": "The static pressure at that density, in r²SCAN+rVV10 by our DFT code.", "known_error": "It was within 1.5 GPa of VASP's in 19 films. It depends on the quench, and isn't a prediction of a deposited film's stress.", "caution": "Some of these results are doubtful; see the notes after them.", "gpa": 24.1, "notes_on_the_results": {"caution": ["At this density the quenched network is strongly compressed, so the values below aren't those of a film that is free of stress."]}}, "thermal_conductivity": {"method": "Calculated by the harmonic theory of Allen and Feldman, in r²SCAN+rVV10 without spin, by our plane-wave PAW DFT code. That relaxed each cell's atoms again at its volume, to 0.003 eV/Å, and found its force constants by perturbation theory, at 500 eV and the k-point (¼, ¼, ¼). They were interpolated to 4×4×4 wavevectors, with the long-ranged forces of the Born charges. Those forces are left out in cells 1, 3, 4, 5 and 6, and the levels there are smeared by 0.05 eV. A mode's diffusivity sums its couplings to the others by the heat flux, and we gave that sum's delta function a Gaussian's standard deviation of 2.5 to 2.6 meV, which is four spacings of the lower half of the modes. The modes have Bose–Einstein statistics, and the structure is frozen at every temperature. Anharmonicity, the long free paths of sound waves, any electrons' heat and a film's interfaces are left out.", "known_error": "It failed its check, and can read far too low. For 17 films of silicon nitride, silicon and carbon at room temperature, it gave a median 0.7 of the measured value, and 0.4 to 1.0 for eight in ten. It told them apart no better than one constant does. Hydrogenated silicon came out at a third of the measured value, and a bulk diamond-like carbon at under a tenth. Three carbon films read 0.8 to 1.5 at room temperature, and 0.4 to 0.9 at 100 K.", "numerical_tests": "In tests on ten networks' cells, more k-points moved the value at 300 K by 1% or less, and the Born charges' forces by up to 3%. Twice the atoms raised silicon's by 11%. VASP's force constants, with our own sum, agreed within about 1% in one cell.", "cautions": ["Some of these results are doubtful; see the notes after them."], "at_300_k_w_per_m_k": 2.07, "its_standard_error_over_the_cells": 0.01, "by_cell_at_300_k_w_per_m_k": {"1": 2.03, "2": 2.07, "3": 2.09, "4": 2.12, "5": 2.07, "6": 2.05}, "thermal_diffusivity_at_300_k_mm2_per_s": 0.791, "by_temperature_w_per_m_k": {"100 K": 0.476, "150 K": 0.924, "200 K": 1.37, "250 K": 1.75, "300 K": 2.07, "400 K": 2.53, "500 K": 2.82, "600 K": 3.0}, "notes_on_the_results": {"cautions": ["In cells 2, 4, 5 and 6, halving or doubling the Gaussian changes the value at 300 K by 11 to 14%.", "In every cell, halving or doubling the Gaussian changes the value at 100 K by 25 to 43%.", "Cell 5: Its response to a field was very uneven, or off by over 10% by the program's estimate, so it was run again without the field."]}}, "minimum_thermal_conductivity": {"method": "Cahill and Pohl's formula, for comparison, with the speeds of sound from Voigt's averages of VASP's r²SCAN+rVV10 elastic constants. For those a learned potential proposed how the ions follow a strain.", "known_error": "For 17 films, the value at 300 K was a median 0.75 of the measured one, and 0.55 to 1.5 for eight in ten. It told them apart no better than one constant does.", "longitudinal_and_transverse_speeds_km_per_s": [14.4, 8.47], "at_300_k_w_per_m_k": 1.9, "at_high_temperature_w_per_m_k": 5.1}, "thermodynamics": {"method": "Our harmonic sums over the same r²SCAN+rVV10 modes of our DFT code, at constant volume.", "known_error": "They weren't checked against measurements. They leave out anharmonicity, expansion, the glass transition and the configurational entropy.", "heat_capacity_j_per_g_k": {"100 K": 0.105, "150 K": 0.271, "200 K": 0.474, "250 K": 0.682, "300 K": 0.879, "400 K": 1.21, "500 K": 1.45, "600 K": 1.62}, "vibrational_entropy_at_300_k_j_per_k_and_mole_of_atoms": 5.52, "zero_point_energy_mev_per_atom": 146.0}, "vibrations": {"method": "Our sums over the same harmonic r²SCAN+rVV10 modes and Allen–Feldman diffusivities of our DFT code, with the cells pooled. A participation ratio is 1 where all atoms share a mode's energy equally.", "known_error": "They weren't checked against measurements. In four cells of various glasses, VASP's wavenumbers agreed within about 5 cm⁻¹ (root mean square). So small a cell describes the lowest band poorly, and overstates a localised mode's participation ratio.", "columns": ["per cent of the modes", "their mean diffusivity in mm²/s", "per cent of the conductivity at 300 K", "their mean participation ratio at Γ", "per cent of the infrared intensity at Γ, by the Born charges of cell 2"], "by_wavenumber_per_cm": {"0 to 100": [0.2, 4.686, 2.3, null, 0.0], "100 to 200": [1.5, 2.594, 11.8, 0.22, 0.6], "200 to 300": [4.1, 1.313, 15.1, 0.4, 3.6], "300 to 400": [7.0, 0.929, 16.3, 0.46, 3.5], "400 to 500": [9.6, 0.804, 16.7, 0.48, 4.1], "500 to 600": [10.6, 0.741, 14.4, 0.51, 6.0], "600 to 700": [10.6, 0.648, 10.3, 0.51, 6.1], "700 to 800": [9.3, 0.549, 6.1, 0.5, 6.3], "800 to 900": [8.8, 0.429, 3.5, 0.47, 7.0], "900 to 1000": [9.2, 0.31, 2.0, 0.42, 12.4], "1000 to 1100": [9.3, 0.204, 1.0, 0.36, 14.1], "1100 to 1200": [8.0, 0.121, 0.4, 0.27, 8.4], "1200 to 1300": [6.9, 0.075, 0.2, 0.19, 14.9], "1300 to 1400": [3.3, 0.035, 0.0, 0.1, 8.0], "1400 to 1500": [1.0, 0.01, 0.0, 0.04, 4.1], "1500 to 1600": [0.6, 0.001, 0.0, 0.03, 1.0]}}, "run_times": ["r²SCAN+rVV10 relaxation, perturbation theory and Allen–Feldman sums in our DFT code, 5 runs (100 atoms): 213 to 315 s each on 16 vCPUs (AMD EPYC).", "r²SCAN+rVV10 relaxation, perturbation theory with a field and Allen–Feldman sums in our DFT code, 2 runs (100 atoms): 318 to 333 s each on 16 vCPUs (AMD EPYC)."]}